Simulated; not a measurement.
{"formula": "Pr(OH)3", "space_group": "P6_3/m", "property": "Seebeck coefficient against doping and temperature", "of": {"carriers": "electrons"}, "method": {"name": "Boltzmann equation at a constant relaxation time, on r²SCAN's bands with spin–orbit coupling", "program": "VASP 6.6.1 and BoltzTraP2 26.3.1", "known_error": "In our only tests with gaps over 1 eV in r²SCAN, on three oxides and TiCoSb, whose gaps reach 2.2 eV, it fell short of all 14 measured coefficients, typically by a third."}, "notes": ["The bands are VASP's, with its own PAW files, since our DFT code can't give spin–orbit coupling with the PAW files that we made to hold 4f in the core. So their gap without the coupling can differ from the ground state's.", "BoltzTraP2 interpolated the bands from 72 k-points that symmetry leaves distinct, and misses further points near the edges by about 1 meV.", "Each mass is that of one parabolic band with as many electrons and the same conductivity or Seebeck coefficient.", "The values without an axis are for grains of all orientations side by side.", "While one sign of carrier conducts, the coefficient depends on how the relaxation time changes with energy, and not on its length. The second set of values has scattering in proportion to the density of states, which in doped crystals missed measurements by more, nearly always falling short, and sometimes had the wrong sign.", "The highest power factor is sought among the dopings of 10¹⁷ to 10²¹ per cm³ that give the coefficient the carriers' own sign, and leave the Fermi level within 0.5 eV of the gap.", "Doping only moves the Fermi level in the static crystal's bands, which is crude at 10²¹ per cm³. Phonon drag and polarons are left out, and whether the crystal can be so doped or so heated isn't calculated.", "The remaining notes are on the crystal's structure and ground state.", "Pr is calculated as trivalent, with its 4f electrons held in the core, so their moment and levels are left out. Its PAW file is pslibrary's, regenerated with an added f projector that was set by agreement with VASP.", "Pr's filled 4f level can really lie above the anions' bands, and narrow the gap greatly.", "The gap in r²SCAN is usually too narrow, unless a real 4f level lies inside it."], "caution": "The crystal's structure or ground state is in some doubt; see the notes after the results.", "structure": {"cell": {"a": 6.494, "c": 3.773}, "sites": [["Pr", "2c", "1/3", "2/3", 0.25], ["O", "6h", 0.3921, 0.0819, 0.25], ["H", "6h", 0.2749, 0.1313, 0.25]], "relaxed_in": "r²SCAN", "starting_structure": "a calculated one from the Materials Project"}, "values": {"net_doping_per_cm3": [1e+18, 1e+19, 1e+20, 1e+21], "seebeck_coefficient_microvolt_per_K": {"300 K": [-425, -233, -80, -19], "600 K": [-516, -320, -142, -37], "900 K": [-571, -374, -187, -54]}, "seebeck_coefficient_with_scattering_by_density_of_states_microvolt_per_K": {"300 K": [-373, -186, -49, 2], "600 K": [-463, -268, -96, 3], "900 K": [-514, -317, -133, 0]}, "seebeck_coefficient_by_axis_microvolt_per_K": {"a": {"300 K": [-425, -232, -80, -17], "600 K": [-516, -319, -141, -32], "900 K": [-569, -372, -184, -44]}, "c": {"300 K": [-425, -233, -81, -22], "600 K": [-518, -322, -144, -44], "900 K": [-574, -377, -191, -68]}}, "conductivity_over_relaxation_time_1e18_per_ohm_m_s": {"300 K": [0.046, 0.46, 4.3, 29], "600 K": [0.044, 0.43, 4.1, 28], "900 K": [0.041, 0.4, 3.9, 26]}, "conductivity_over_relaxation_time_by_axis_1e18_per_ohm_m_s": {"a": {"300 K": [0.044, 0.44, 4.1, 26], "600 K": [0.042, 0.41, 3.9, 25], "900 K": [0.039, 0.38, 3.6, 23]}, "c": {"300 K": [0.05, 0.5, 4.7, 34], "600 K": [0.048, 0.47, 4.5, 34], "900 K": [0.045, 0.45, 4.3, 32]}}, "fermi_level_above_the_conduction_band_bottom_eV": {"300 K": [-0.06, 0.0, 0.12, 0.49], "600 K": [-0.18, -0.06, 0.1, 0.48], "900 K": [-0.32, -0.14, 0.07, 0.46]}, "conductivity_mass_in_electron_masses": {"300 K": [0.61, 0.61, 0.65, 0.98], "600 K": [0.65, 0.65, 0.68, 1.0], "900 K": [0.69, 0.7, 0.73, 1.1]}, "seebeck_mass_in_electron_masses": {"300 K": [0.59, 0.59, 0.6, 0.62], "600 K": [0.6, 0.6, 0.61, 0.61], "900 K": [0.61, 0.61, 0.61, 0.61]}, "highest_power_factor_over_relaxation_time_1e10_W_per_m_K2_s": {"300 K": 3.1, "600 K": 8.3, "900 K": 14}, "doping_at_that_power_factor_per_cm3": {"300 K": 4e+19, "600 K": 1e+20, "900 K": 2e+20}, "seebeck_coefficient_at_that_power_factor_microvolt_per_K": {"300 K": -137, "600 K": -139, "900 K": -149}, "gap_of_these_bands_eV": 4.23}, "ground_state": {"method": "r²SCAN", "program": "our DFT code", "energy_above_hull_meV_per_atom": 0, "magnetic_order_without_4f_moments": "none"}, "notes_on_the_results": {"notes": ["The bands have a gap of 4.23 eV, against a gap of 4.24 eV without spin–orbit coupling. The 4f electrons of Pr are held in the core. That leaves out their moments, which would scatter the carriers, and their levels, which may lie in the gap and trap them.", "Within 0.3 eV of their bottom, the conduction bands have minima at Γ (one valley).", "The remaining notes are on the crystal's structure and ground state.", "Learned potentials relaxed some other structures of this formula and put them higher, and DFT didn't calculate them, so one may still be lower."]}, "run_times": {"this_property": ["VASP, r²SCAN single point, 2 runs (14 atoms): 35 s (45 k-points, light settings) and 96 s (200 k-points) on 4 vCPUs (AMD EPYC).", "VASP, r²SCAN single point with band energies (14 atoms, 96 k-points, bands at 89 k-points): 4.3 min on 4 vCPUs (AMD EPYC).", "VASP, r²SCAN+SOC single point with band energies, 2 runs (14 atoms, 96 k-points): 6.5 min (bands at 44 k-points) and 6.9 min (bands at 48 k-points) on 16 vCPUs (AMD EPYC).", "BoltzTraP2, band interpolation and Boltzmann transport (14 atoms, 7 bands, 72 irreducible k-points): 5 s on 4 vCPUs (AMD EPYC).", "BoltzTraP2, band interpolation and search for valleys (14 atoms, 7 bands, 72 irreducible k-points): 2 s on 4 vCPUs (AMD EPYC).", "Together these used 4.0 vCPU-hours."]}}